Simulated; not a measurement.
{"formula": "C26H20CoN10S2", "space_group": "C2/m", "property": "lattice thermal conductivity", "of": {"temperature_K": 300}, "method": {"name": "the phonons' Boltzmann equation by relaxation times, with three-phonon and isotope scattering but none by spins, and wave-like tunnelling between branches, on forces from r²SCAN+rVV10", "program": "The DFT code and phono3py 4.13, with our own scripts for the force constants", "known_error": "In our tests near 300 K, some in PBEsol, crystals that were too anharmonic for this method or had imaginary modes came out at 0.3 to 4 times the measured value."}, "notes": ["The forces are those of the antiferromagnetic state that was calculated, at 0 K. Heat that the spins carry is left out, and so is their scattering of phonons. That scattering would lower the lattice's part, above all where the spins are disordered. In our test at 300 K, MnF₂, MnO and MnTe, and NiO and Fe₂O₃ with a U, came out at 0.7 to 1.4 times their measured conductivities, but Cr₂O₃ at 3.4 times.", "Hydrogen's zero-point motion is large, and its effect on the force constants is left out.", "Wavevectors q are in the reciprocal axes of the conventional cell.", "The remaining notes are on the crystal's structure and ground state.", "Without a U, the gap in r²SCAN+rVV10 of a compound with moments on an open d shell can be several times too narrow.", "r²SCAN+rVV10 can choose the wrong magnetic order, or give one to a crystal that really has none."], "caution": "Some of these results are doubtful; see the notes after them.", "structure": {"cell": {"a": 7.118, "b": 17.105, "c": 10.418, "beta": 107.76}, "sites": [["Co", "2a", 0, 0, 0], ["C", "4h", 0, 0.1614, 0.5], ["C", "4h", 0, 0.3246, 0.5], ["C", "4i", 0.2151, 0, 0.7651], ["C", "8j", 0.074, 0.283, 0.6192], ["C", "8j", 0.0778, 0.2017, 0.6201], ["C", "8j", 0.1109, 0.3052, 0.8611], ["C", "8j", 0.2098, 0.3594, 0.953], ["C", "8j", 0.2347, 0.1116, 0.2334], ["N", "4i", 0.1281, 0, 0.845], ["N", "8j", 0.1476, 0.3241, 0.7423], ["N", "8j", 0.1931, 0.0898, 0.1065], ["H", "4h", 0, 0.098, 0.5], ["H", "4h", 0, 0.3878, 0.5], ["H", "8j", 0.0182, 0.2564, 0.8673], ["H", "8j", 0.1433, 0.1701, 0.7132], ["H", "8j", 0.1812, 0.0845, 0.3089], ["H", "8j", 0.2153, 0.3666, 0.0567], ["S", "4i", 0.3336, 0, 0.6543]], "relaxed_in": "r²SCAN+rVV10", "starting_structure": "a measured one from the Crystallography Open Database"}, "values": {"conductivity_W_per_m_K": null}, "ground_state": {"method": "r²SCAN+rVV10", "program": "dft", "energy_above_hull_meV_per_atom": 224, "magnetic_order": "antiferromagnetic", "kind_of_order_is_decided_in_this_method": false}, "notes_on_the_results": {"notes": ["The conductivity isn't settled, since the fitted force constants give imaginary phonons, among them one of 5i cm⁻¹ at q = (0, 1/3, 0) (in the Brillouin zone of C2/m), with 52% of its kinetic energy on C, 22% on N, 11% on S and 10% on Co, which may be the fit's error or a real instability.", "With the imaginary modes simply left out, phono3py gives 1.3 W/(m K) at 300 K, as a mean over directions, with principal values from 0.73 to 1.7. That is by relaxation times and tunnelling, and without four-phonon scattering. It may be far off, and counts as no value. In our test in DFT, five real crystals with modes of up to 110i cm⁻¹ came out at 0.3 to 1.9 times their measured conductivities.", "In its harmonic spectrum, by frozen waves, a mode at Γ or on the zone's boundary is too soft, beside the calculation's noise, to be sure of its frequency or that it's real.", "The remaining notes are on the crystal's structure and ground state.", "Its volume ends 5% smaller than in the measured structure from which it began. The calculation leaves out thermal and zero-point expansion."]}, "run_times": {"this_property": ["Drawing of randomly displaced supercells: 34 s on 4 vCPUs (AMD EPYC).", "r²SCAN+rVV10 single point, 40 runs (spin-polarised): from 4.0 min (354 atoms, 2 k-points) to 22 min (354 atoms, 12 k-points) on 16 vCPUs (Intel Xeon), summing to 6.2 h.", "PBEsol+U single point, 2 runs (118 atoms, 12 k-points, spin-polarised): 27 to 31 s each on 16 vCPUs (Intel Xeon).", "PBEsol+U search for the lowest filling of the orbitals (118 atoms, 4 k-points, spin-polarised, light settings): 2.1 min on 16 vCPUs (Intel Xeon).", "PBEsol+U relaxation, 3 runs (118 atoms, spin-polarised): from 53 s (12 k-points, 2 steps) to 4.8 min (12 k-points, 17 steps) on 16 vCPUs (Intel Xeon), summing to 6.8 min.", "PBEsol+U single point with band energies, 2 runs (118 atoms, 30 k-points, spin-polarised): 84 s (bands at 21 k-points) and 2.0 min (bands at 51 k-points) on 16 vCPUs (Intel Xeon).", "PBEsol+U DFPT permittivity and Born charges with their ground state (118 atoms, 12 k-points, further k-points of its own for the field's response, spin-polarised): 14 min on 16 vCPUs (Intel Xeon).", "phono3py, harmonic phonons, after a fit of force constants to given forces (59 atoms, 90 q-points): 20 min on 32 vCPUs (AMD EPYC).", "phono3py, phonon Boltzmann transport by relaxation times with three-phonon scattering, after a fit of force constants to given forces (59 atoms, 90 q-points): 31 min on 32 vCPUs (AMD EPYC).", "Together these used 133 vCPU-hours."]}}